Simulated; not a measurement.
{"formula": "Ca5Pb9MnSi9O33", "space_group": "P-6", "property": "band gap", "method": {"name": "HSE06, without phonons or spin–orbit coupling, but for the values that name the coupling", "program": "dft", "known_error": "In our tests on 44 magnetic insulators of 3d metals, HSE06 missed the measured gap, mostly an edge of absorption, by 0.7 eV on average, and was usually too wide."}, "notes": ["The least direct gap is taken within one spin.", "Excitations within a partly filled d shell can absorb light far below this gap.", "That is with the moments along c, and is only an estimate, since a magnet's band edges may be other states in the two methods.", "The remaining notes are on the crystal's structure and ground state.", "r²SCAN+U can choose the wrong magnetic order, or give one to a crystal that really has none."], "caution": "The crystal's structure or ground state is in some doubt; see the notes after the results.", "values": {"band_gap_eV": 3.51, "gap_type": "between opposite spins", "valence_top_at": "Γ", "conduction_bottom_at": "M", "least_direct_gap_eV": 3.54, "least_direct_gap_at": "M", "band_gap_with_spin_orbit_eV": 3.4, "sizes_of_the_largest_moments_within_atomic_spheres_μB": {"Mn": 4.33}}, "structure": {"cell": {"a": 9.834, "c": 10.154}, "sites": [["Ca", "1a", 0, 0, 0], ["Ca", "2g", 0, 0, 0.3387], ["Ca", "2h", "1/3", "2/3", 0.3217], ["Pb", "3k", 0.4159, 0.07, 0.5], ["Pb", "6l", 0.3984, 0.3324, 0.1768], ["Mn", "1c", "1/3", "2/3", 0], ["Si", "3k", 0.0771, 0.7191, 0.5], ["Si", "6l", 0.0505, 0.3115, 0.1487], ["O", "3j", 0.2921, 0.0352, 0], ["O", "3k", 0.0092, 0.8361, 0.5], ["O", "3k", 0.1914, 0.4609, 0.5], ["O", "6l", 0.02, 0.5974, 0.3746], ["O", "6l", 0.0699, 0.87, 0.1687], ["O", "6l", 0.1805, 0.4932, 0.151], ["O", "6l", 0.3511, 0.0912, 0.2545]], "relaxed_in": "r²SCAN+U (U = 1.7 eV on Mn)", "starting_structure": "a calculated one from the Materials Project"}, "ground_state": {"method": "r²SCAN+U", "program": "dft", "energy_above_hull_meV_per_atom": 0, "band_gap_eV": 2.67, "band_gap_with_spin_orbit_eV": 2.56, "magnetic_order": "ferromagnetic", "kind_of_order_is_decided_in_this_method": false}, "notes_on_the_results": {"notes": ["The valence top is in the majority spin, and the conduction bottom in the other.", "The gap with spin–orbit coupling is HSE06's, less the 0.11 eV that the coupling takes from the gap in r²SCAN+U on this structure.", "The remaining notes are on the crystal's structure and ground state.", "The magnetic order is undecided, since the lowest states are too close to rank with confidence. The spins lie 9.8 Å or more apart and hardly couple, so they would be paramagnetic at all but the lowest temperatures.", "The ground state's band edges weren't searched for again with spin–orbit coupling, so its gap with that may be too wide."]}, "run_times": {"this_property": ["HSE06 single point with band energies (57 atoms, 2×2×2 k-mesh, bands at 2 k-points, spin-polarised): 87 s on 32 vCPUs (AMD EPYC)."]}}